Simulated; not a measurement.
{"formula": "Mg2Mo3O8", "space_group": "P6_3mc", "property": "point defect", "of": {"defect": "Mo on Mg's site", "site": ["Mg", "2b", "1/3", "2/3", 0.3947]}, "method": {"name": "DD-RSH-CAM supercell at one k-point, with the atoms held where r²SCAN left them after a search in PBEsol, and corrected for its size", "program": "VASP 6.6.1, with our DFT code for the band gap and the permittivities, and pydefect 0.10.1 for the correction"}, "notes": ["VASP then ran DD-RSH-CAM on four of the defect's structures and on the perfect cell, with the atoms held. Those are the states that were stable in r²SCAN or might become so, with any other spin that lay lowest in PBEsol but that neither of the two could hold, and the hybrid hasn't tested any other charge. The valence-band top is the perfect cell's highest level, moved by r²SCAN's step from its k-point to the true top, and the gap of 2.3 eV is DD-RSH-CAM's by our DFT code. DD-RSH-CAM's share of exact exchange falls from 100% at short range to 14% at long range, which is the inverse of the crystal's electronic permittivity, and is half way between at 0.4 Å. Where a band edge is made of d levels whose shell isn't full, DD-RSH-CAM's gap can be far too wide: by 1 to 3 eV in the monoxides from MnO to NiO (Liu et al., 2020, J. Phys.: Condens. Matter 32, 015502). In our tests it is 0.7 eV too wide in TiO₂, whose shell is empty, and in LiCoO₂, whose cobalt has no moment, it is 6.5 eV where HSE06 gives 4.2.", "The remaining notes are on the crystal's structure and ground state.", "A real form can lie above another if it is made at high pressure or temperature. DFT can also misrank two forms, as r²SCAN puts rutile above anatase, and hcp Co above bcc."], "caution": "Some of these results are doubtful; see the notes after them.", "values": {"stable_charges": null, "transition_levels": null}, "structure": {"cell": {"a": 5.752, "c": 10.338}, "sites": [["Mg", "2b", "1/3", "2/3", 0], ["Mg", "2b", "1/3", "2/3", 0.3947], ["Mo", "6c", 0.1826, 0.8174, 0.6799], ["O", "2a", 0, 0, 0.0836], ["O", "2b", "1/3", "2/3", 0.8172], ["O", "6c", 0.1688, 0.8312, 0.2729], ["O", "6c", 0.4836, 0.5164, 0.5492]], "relaxed_in": "r²SCAN", "starting_structure": "a calculated one from the Materials Project"}, "ground_state": {"method": "r²SCAN", "program": "our DFT code", "energy_above_hull_meV_per_atom": 59, "magnetic_order": "none"}, "notes_on_the_results": {"notes": ["Charges from +3 to 0 were calculated, in a supercell of 78 atoms whose images lie 10.0 Å apart. There, at one mean-value k-point, away from Γ, VASP relaxed 16 defect structures with PBEsol, and then, with r²SCAN, the best at each charge that the defect held. A relaxation stops, often at its first step in the second functional, once it is predicted to gain under 4 meV more in the first or 8 meV in the second, and that gain is counted. One that runs out of steps may have up to 50 meV left. The size correction (after Kumagai and Oba) uses a static permittivity of 7 to 21 by axis. Of two sites it is on the one that is lowest at a charge of +2, by 1.19 eV in PBEsol. Its other charges were started only there, and on another site its levels may differ.", "Its levels in DD-RSH-CAM aren't settled, since at a charge of 0 a carrier has a wide orbital, which in so small a cell gains up to 0.3 eV too much by exchange with itself.", "Counting from the valence-band top, the study from r²SCAN's energies, in HSE06's gap of 1.9 eV, has (+3/+2) at 0.42 eV; (+2/+1) at 0.70 eV; (+1/0) at 1.78 eV. That puts (+3/+2) 1.48 eV, (+2/+1) 1.20 eV and (+1/0) 0.13 eV below HSE06's conduction-band bottom.", "These further numbers aren't settled. By DD-RSH-CAM's own states, at +3, +2, +1 and 0, (+3/+2) lies 0.23 eV above the valence-band top, (+2/+1) lies 0.83 eV above the valence-band top and (+1/0) lies 0.43 eV below the conduction-band bottom. The energy of so spread an electron depends on the cell. At its one k-point, the perfect crystal's lowest empty level lies 0.05 eV above the conduction-band bottom, and the electron gains up to 0.27 eV by exchange with itself.", "The remaining notes are on the crystal's structure and ground state.", "The crystal lies 59 meV per atom above another structure of this formula, one from our own calculations in space group P6_3mc too but with its atoms arranged differently.", "At its size, the gap in r²SCAN is typically 20 to 40% too narrow, by our tests, and can be under half the real one."], "on_the_method": {"known_error": "This sort of defect wasn't checked systematically, but donors' levels deeper than 0.1 eV were 0.4 eV from measured ones on average, and anion vacancies' 0.2 eV."}}, "run_times": {"this_property": ["Our DFT code, r²SCAN DFPT permittivity and Born charges with their ground state (26 atoms, 108 k-points, further k-points of its own for the field's response): 36 s on 16 vCPUs (AMD EPYC).", "Our DFT code, RPA@r²SCAN dielectric matrix at one q-point with its ground state (26 atoms, 4 k-points, 1,236 empty bands, 150 eV screening cutoff): 38 s on 16 vCPUs (AMD EPYC).", "Our DFT code, DD-RSH-CAM single point (26 atoms, 75 k-points): 1.7 min on 16 vCPUs (AMD EPYC).", "Our DFT code, DD-RSH-CAM's screened stand-in single point with band energies (26 atoms, 75 k-points, bands at 2 k-points): 2.3 min on 16 vCPUs (AMD EPYC).", "Our DFT code, r²SCAN single point (26 atoms, 48 k-points): 7 s on 4 vCPUs (AMD EPYC).", "Our DFT code, HSE06 single point with band energies (26 atoms, 75 k-points, bands at 2 k-points): 2.0 min on 16 vCPUs (AMD EPYC).", "Our DFT code, r²SCAN single point with band energies (26 atoms, 75 k-points, bands at 4 k-points): 11 s on 4 vCPUs (AMD EPYC).", "Our DFT code, r²SCAN DFPT Γ-point phonons, permittivity and Born charges with their ground state (26 atoms, 108 k-points, further k-points of its own for the field's response): 1.9 min on 16 vCPUs (AMD EPYC).", "pydefect, finite-size charge corrections, 16 runs: 2 to 5 s each on 4 vCPUs (AMD EPYC), summing to 45 s.", "Its runs, timed or not, include those on the perfect crystal, and the semilocal search for the defect's structures."]}}